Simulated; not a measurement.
{"guest": "Ge", "face": "tetragonal WSi₂(112)", "about": "Ge in place of Si, from the face inwards. That bears on whether it gathers at the face of a growing film of WSi2, or is buried in it. The face was cut from the crystal with a = 3.23, c = 7.86 Å, with Si outermost. Its outer atoms shift off their symmetric places, in patterns that lie within 0.02 eV a cell of one another.", "method": "Plane-wave PAW DFT in VASP 6.6.1, with its usual datasets at 450 eV. rev-vdW-DF2 made the structures, from the proposals of the learned potential PET-MAD. RPBE, BEEF-vdW and r²SCAN+rVV10 are single points on those, with all lengths scaled to each one's own lattice. The face is an ideal one, in a small cell with no other defect, and energies are electronic unless they say otherwise. The slab is W20Si48, 10.4 Å thick with its lowest 20 atoms held, in a cell of 0.83 nm² by 24 Å. Its k-mesh is 3×2 shifted for structures and 4×4 shifted for energies, which are extrapolated from a Gaussian smearing of 0.2 eV, and have a dipole correction. The slab's runs have no spin, and each state was tested for a magnet from one start in rev-vdW-DF2. Against rev-vdW-DF2's, lengths are +0.5% in RPBE, +0.0% in BEEF-vdW, -0.6% in r²SCAN+rVV10. The guest is counted from solid Ge, and the atom that it replaces from solid Si, which needn't be in equilibrium with this compound.", "search": "One Si atom was replaced in each of 4 of its planes. At each site, PET-MAD relaxed 32 starts up to 1.5 Å off the site, and DFT the lowest one or two that stayed within 2.4 Å of it and left the other atoms on theirs. Any structure in which whole planes of the film had slid was set aside, even if lower, since these values are for the unfaulted film. The guest may be lower between the atoms, on top of the face, or where a neighbour has filled the site, none of which is sought here, and nor is any barrier.", "known_errors": ["Our check against measurements, mostly quoted ones, had only lone atoms in pure metals, with no halogen and only two on a lattice site. It added the interstitials' zero-point energies. For the deepest H's energy against the enthalpy of solution in the bulk, in 14 cases (H), rev-vdW-DF2 was off by a mean 0.11 eV (24% of their mean size), and by 21% in the changes between them, which met our mark. The first figure is 42% in RPBE, 52% in BEEF-vdW and 23% in r²SCAN+rVV10. For the face's state against the deepest, beside the enthalpy of segregation, in 15 cases (C, S, Si and H), rev-vdW-DF2 was off by a mean 0.29 eV (23% of their mean size), and by 56% in the changes between them, which missed our mark. The first figure is 25% in RPBE, 25% in BEEF-vdW and 30% in r²SCAN+rVV10. Those on a lattice site were off by 0.70 eV (50%) and 0.75 eV (79%), against measurements that we had marked beforehand as weak.", "In random samples, the differences between a case's states and tops moved by a mean 0.01 eV (1% of their mean size) and at most 0.10 eV, in 174 cases, with two more k-points each way in rev-vdW-DF2. Lone atoms' formation energies then moved by a mean 0.01 eV (1% of their mean size) and at most 0.14 eV, in 171 cases. The Bader charges' grid wasn't tested.", "Our DFT code, a second code with its own datasets, differed on the energies between states and tops by a mean 0.02 eV (1% of their mean size) and at most 0.14 eV, in 122 cases, and in r²SCAN+rVV10 by a mean 0.02 eV (1% of their mean size) and at most 0.15 eV, in 122 cases. It didn't repeat the formation energies.", "On lattice sites, a larger slab moved those differences in rev-vdW-DF2 by a mean 0.11 eV (13% of their mean size) and at most 0.53 eV, in 18 cases, and the formation energies by a mean 0.09 eV (5% of their mean size) and at most 0.59 eV, in 20 cases.", "Between the atoms, a larger slab moved those differences in rev-vdW-DF2 by a mean 0.08 eV (4% of their mean size) and at most 0.37 eV, in 9 cases, and the formation energies by a mean 0.05 eV (4% of their mean size) and at most 0.20 eV, in 9 cases.", "With three times the starts, on the same potential, 1 of 119 states and 1 of 15 tops were new or over 0.05 eV lower."], "sites": [{"site_under_the_outermost_atoms_Å": 0.0, "the_guest_lies": "in the site", "formation_energy_eV": {"rev-vdW-DF2": -0.23, "RPBE": -0.21, "BEEF-vdW": -0.27, "r²SCAN+rVV10": -0.15, "range": "0.12 eV, 56% of their mean size", "signs": "agree"}, "energy_over_that_at_4.4_Å_eV": {"rev-vdW-DF2": -0.88, "RPBE": -0.95, "BEEF-vdW": -1.04, "r²SCAN+rVV10": -0.82, "range": "0.22 eV, 24% of their mean size", "signs": "agree"}, "in_rev-vdW-DF2": {"move_off_the_site_Å": 0.33, "height_over_the_clean_face's_outermost_atoms_Å": 0.32, "nearest_neighbours_Å": {"Si": [2.69, 2.77, 2.77, 3.08, 3.17], "W": [2.7, 2.82]}, "bader_charge_e": 0.05, "largest_move_of_a_film_atom_Å": 0.11, "it_and_its_neighbours_Å": "Ge 0.00 0.00 0.32; Si -2.21 1.26 -0.53; W 0.06 -2.21 -1.23; Si 0.06 0.10 -2.45; Si 2.31 1.27 -0.53; W 0.07 2.37 -1.22; Si -2.21 -0.99 -1.59; Si 2.32 -0.99 -1.60"}}, {"site_under_the_outermost_atoms_Å": 0.5, "the_guest_lies": "in the site", "formation_energy_eV": {"rev-vdW-DF2": 0.05, "RPBE": 0.1, "BEEF-vdW": 0.07, "r²SCAN+rVV10": 0.08, "range": "0.05 eV, of values near zero", "signs": "agree"}, "energy_over_that_at_4.4_Å_eV": {"rev-vdW-DF2": -0.61, "RPBE": -0.64, "BEEF-vdW": -0.7, "r²SCAN+rVV10": -0.58, "range": "0.12 eV, 19% of their mean size", "signs": "agree"}, "in_rev-vdW-DF2": {"move_off_the_site_Å": 0.19, "height_over_the_clean_face's_outermost_atoms_Å": -0.33, "nearest_neighbours_Å": {"Si": [2.58, 2.64, 2.72, 2.8], "W": [2.71, 2.73, 2.79]}, "bader_charge_e": -0.2, "largest_move_of_a_film_atom_Å": 0.2, "it_and_its_neighbours_Å": "Ge 0.00 0.00 -0.33; Si 0.01 -2.23 -1.62; Si 0.00 2.30 -1.62; W -2.29 1.13 -1.21; Si 2.41 -1.22 -0.01; W 2.32 1.13 -1.21; W 0.01 0.02 -3.12; Si -2.50 -1.23 -0.01"}}, {"site_under_the_outermost_atoms_Å": 2.5, "the_guest_lies": "in the site", "formation_energy_eV": {"rev-vdW-DF2": 0.77, "RPBE": 0.87, "BEEF-vdW": 0.89, "r²SCAN+rVV10": 0.8, "range": "0.12 eV, 14% of their mean size", "signs": "agree"}, "energy_over_that_at_4.4_Å_eV": {"rev-vdW-DF2": 0.12, "RPBE": 0.13, "BEEF-vdW": 0.13, "r²SCAN+rVV10": 0.14, "range": "0.02 eV, 15% of their mean size", "signs": "agree"}, "in_rev-vdW-DF2": {"move_off_the_site_Å": 0.03, "height_over_the_clean_face's_outermost_atoms_Å": -2.5, "nearest_neighbours_Å": {"Si": [2.58, 2.61, 2.64, 2.69, 2.71], "W": [2.63, 2.63, 2.65, 2.66, 2.67]}, "bader_charge_e": -0.15, "largest_move_of_a_film_atom_Å": 0.23, "it_and_its_neighbours_Å": "Ge 0.00 0.00 -2.50; Si -0.21 -0.08 0.07; Si 0.00 -2.27 -3.78; W 0.00 2.29 -1.19; W -0.01 0.03 -5.13; Si -0.01 2.31 -3.77; W 0.00 -2.31 -1.18; W 2.29 1.17 -3.14; W -2.30 1.17 -3.14; Si 2.28 -1.09 -1.58; Si -2.31 -1.09 -1.59"}}, {"site_under_the_outermost_atoms_Å": 4.4, "the_guest_lies": "in the site", "formation_energy_eV": {"rev-vdW-DF2": 0.65, "RPBE": 0.74, "BEEF-vdW": 0.76, "r²SCAN+rVV10": 0.66, "range": "0.11 eV, 16% of their mean size", "signs": "agree"}, "in_rev-vdW-DF2": {"move_off_the_site_Å": 0.03, "height_over_the_clean_face's_outermost_atoms_Å": -4.38, "nearest_neighbours_Å": {"W": [2.62, 2.63, 2.67, 2.67, 2.69], "Si": [2.65, 2.65, 2.67, 2.68, 2.85, 3.15, 3.16]}, "bader_charge_e": -0.15, "largest_move_of_a_film_atom_Å": 0.16, "it_and_its_neighbours_Å": "Ge 0.00 0.00 -4.38; W 0.00 2.29 -3.12; W 0.00 -2.30 -3.12; Si -2.30 -1.15 -3.76; Si 2.31 -1.15 -3.76; Si 0.00 2.28 -5.76; W 2.30 1.15 -5.11; W -2.30 1.15 -5.11; Si 0.00 -2.30 -5.77; W 0.00 0.01 -7.08; Si 0.00 0.05 -1.53; Si -2.27 1.12 -2.51; Si 2.28 1.12 -2.51"}}], "run_times": ["rev-vdW-DF2 single points on a crystal at several volumes in VASP, 3 runs (2 to 3 atoms): 327 to 756 s each on 16 vCPUs (AMD EPYC, Intel Xeon).", "RPBE single points on a crystal at several volumes in VASP, 3 runs (2 to 3 atoms): 23 to 76 s each on 16 vCPUs (AMD EPYC, Intel Xeon).", "BEEF-vdW single points on a crystal at several volumes in VASP, 3 runs (2 to 3 atoms): 395 to 552 s each on 16 vCPUs (AMD EPYC).", "r²SCAN+rVV10 single points on a crystal at several volumes in VASP, 3 runs (2 to 3 atoms): 207 to 367 s each on 16 vCPUs (AMD EPYC).", "a search with the learned potential PET-MAD, 5 runs (68 atoms): 80 to 108 s each on 16 vCPUs (AMD EPYC).", "rev-vdW-DF2 relaxation of a slab in VASP, with the learned potential PET-MAD choosing the steps, 6 runs (68 atoms): 607 to 774 s each on 16 vCPUs (AMD EPYC, Intel Xeon).", "rev-vdW-DF2 single point on a slab in VASP, with Bader's charges by critic2, 5 runs (68 atoms): 550 to 1,281 s each on 16 vCPUs (AMD EPYC).", "RPBE, BEEF-vdW and r²SCAN+rVV10 single points on a slab in VASP, 5 runs (68 atoms): 1,779 to 3,806 s each on 16 vCPUs (AMD EPYC).", "rev-vdW-DF2 test for spin in VASP, 5 runs (68 atoms): 922 to 3,690 s each on 16 vCPUs (AMD EPYC, Intel Xeon)."]}